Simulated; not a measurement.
{"formula": "CuFeF6", "space_group": "Fm-3m", "property": "band gap", "method": {"name": "HSE06, without phonons or spin–orbit coupling", "program": "dft", "known_error": "In our tests on 44 magnetic insulators of 3d metals, HSE06 missed the measured gap, mostly an edge of absorption, by 0.7 eV on average, and was usually too wide."}, "notes": ["The least direct gap is taken within one spin.", "Excitations within a partly filled d shell can absorb light far below this gap.", "The remaining notes are on the crystal's structure and ground state.", "r²SCAN+U can choose the wrong magnetic order, or give one to a crystal that really has none."], "caution": "The crystal's structure or ground state is in some doubt; see the notes after the results.", "values": {"band_gap_eV": 2.66, "gap_type": "indirect", "valence_top_at": "L", "conduction_bottom_at": "X", "least_direct_gap_eV": 3.17, "least_direct_gap_at": "L", "sizes_of_the_largest_moments_within_atomic_spheres_μB": {"Fe": 4.04, "Cu": 1.28}}, "structure": {"cell": {"a": 7.57}, "sites": [["Cu", "4a", 0, 0, 0], ["Fe", "4b", 0.5, 0.5, 0.5], ["F", "24e", 0.2486, 0, 0]], "relaxed_in": "r²SCAN+U (U = 2.5 eV on Fe)", "starting_structure": "a calculated one from the Alexandria database"}, "ground_state": {"method": "r²SCAN+U", "program": "dft", "energy_above_hull_meV_per_atom": 19, "band_gap_eV": 1.46, "magnetic_order": "ferrimagnetic"}, "notes_on_the_results": {"notes": ["Both edges belong to the majority spin.", "The remaining notes are on the crystal's structure and ground state.", "The crystal lies 19 meV per atom above another structure of this formula, one from our own calculations in space group R-3."]}, "run_times": {"this_property": ["HSE06 single point (8 atoms, 4×4×4 k-mesh, spin-polarised): 16 s on 16 vCPUs (AMD EPYC)."]}}